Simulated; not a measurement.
{"formula": "KMnPuTe3", "space_group": "P2_1/m", "property": "refractive index and optical absorption", "method": {"name": "r²SCAN+rVV10 by independent particles, moved to HSE06's gap, without excitons, local fields, phonons or spin–orbit coupling", "program": "dft", "known_error": "In our test on PbTe, whose gap spin–orbit coupling nearly closes, this method falsely made it a solar cell of 28% efficiency."}, "notes": ["Spin–orbit coupling, which is left out, splits a partly filled f shell, and may change the gap and this spectrum markedly.", "The onsets share the error of HSE06's gap. We have no test on such magnets, and in our tests on four magnetic dioxides of actinides HSE06 missed the measured gap by 0.3 eV on average.", "Coordinates of k are in the reciprocal axes of the conventional cell.", "The remaining notes are on the crystal's structure and ground state.", "A partly filled 5f shell has several states in r²SCAN, and a calculation can end in one that is up to 0.1 eV per atom above the lowest, with another gap and another ranking of the magnetic orders.", "The ground state's two gaps alone don't show whether spin–orbit coupling has inverted the bands.", "With moments on an open 5f shell, the gap in r²SCAN+rVV10 was typically one to two thirds of HSE06's in our tests, both without spin–orbit coupling, which may narrow them.", "With spin–orbit coupling a gap in r²SCAN+rVV10 is usually too narrow, unless the bands are inverted, so it needn't be nearer the real one than the gap without.", "r²SCAN+rVV10 can choose the wrong magnetic order, or give one to a crystal that really has none."], "caution": "Some of these results are doubtful; see the notes after them.", "values": {"refractive_index_at_long_wavelengths": 2.46, "electronic_permittivity": 6.06, "refractive_index_at_589_nm": 2.85, "refractive_index_at_589_nm_by_polarisation": {"at 37° from a": 2.48, "at 52° from c": 2.93, "along b": 3.1}, "birefringence_at_long_wavelengths": 0.26, "birefringence_at_589_nm": 0.618, "abbe_number": null, "onset_of_direct_absorption_at_1_per_μm_eV": 2.03, "onset_above_band_gap_eV": 0.19, "onset_of_direct_absorption_at_10_per_μm_eV": 2.3, "direct_absorption_at_589_nm_per_μm": 3.3, "efficiency_of_an_ideal_solar_cell_0.5_μm_thick_by_direct_absorption_percent": 20.4}, "structure": {"cell": {"a": 9.53, "b": 4.498, "c": 10.235, "beta": 105.26}, "sites": [["K", "2e", 0.2004, 0.25, 0.2341], ["Mn", "2e", 0.0792, 0.25, 0.5988], ["Pu", "2e", 0.6724, 0.25, 0.1431], ["Te", "2e", 0.1003, 0.25, 0.8651], ["Te", "2e", 0.5445, 0.25, 0.83], ["Te", "2e", 0.7894, 0.25, 0.4727]], "relaxed_in": "r²SCAN+rVV10", "starting_structure": "a calculated one from the Alexandria database"}, "ground_state": {"method": "r²SCAN+rVV10", "program": "dft", "energy_above_hull_meV_per_atom": 10, "magnetic_order": "ferrimagnetic"}, "notes_on_the_results": {"notes": ["Spin–orbit coupling takes much of r²SCAN+rVV10's gap, so this spectrum, which lacks it, may be far from the real one.", "Every transition is moved up by 1.13 eV, which makes the least direct gap 1.86 eV, as in HSE06. The band gap in HSE06 is 1.84 eV, and without phonons nothing is absorbed between the two.", "The transition across r²SCAN+rVV10's least direct gap, at the zone-boundary point k = (0.5, 0.5, −0.5), is forbidden or nearly so: its Kane energy 2|p|²/m is under 0.01 eV. The first transition at that point whose mean Kane energy is 1 eV or more lies 2.76 eV higher.", "Some polarisation reaches 1 per μm at 2.01 eV, and at 2.18 eV all of them do, a spread of 0.18 eV. The first polarisation lies at 51° from c and the last at 31° from c, 82° apart.", "Up to 9 eV, the mean ε₂, smoothed by 0.1 eV, has peaks of 6.2 at 5.2 eV and 7.6 at 7.3 eV.", "Light of 589 nm lies above the direct gap, so the index there is the real part of a complex one, which we haven't tested and which can change fast with the wavelength. The mean index rises by 0.0537 from 656 to 486 nm, for an Abbe number of 34.4, which doesn't count, since the crystal absorbs at or near those wavelengths.", "Sunlight (AM1.5G) offers 18.6 mA/cm² above the band gap of 1.84 eV, of which a film 500 nm thick on a mirror, with no reflection at its front, absorbs 14.4. With only the radiative loss of a perfect absorber with that gap, a film's efficiency would be 20.4%. That is as uncertain as the absorption near the edge.", "The shift exceeds the gap that it corrects, so the strength of the absorption near the edge is uncertain. Where that absorption is strong, the index is uncertain too, even at long wavelengths. In a magnet one shift for all transitions is crude, and those within an ion's own shell, which colour many such crystals, are missing. Its magnetic order, with its orbitals, has less symmetry than the given structure, and so adds to any difference between polarisations. Domains, or warmth, would average that part out. With Pu, spin–orbit coupling could lower the edge by anything from almost nothing to about 1.2 eV, and no value from this spectrum is corrected for that. If p, d or f levels of Pu and Te form a band edge, spin–orbit coupling mixes them, which can brighten a weak or forbidden transition, though not one that parity forbids, and can shrink the spread between polarisations. r²SCAN+rVV10 misplaces the f levels of Pu, so the transitions from or to them are unreliable.", "The remaining notes are on the crystal's structure and ground state.", "The ground state's moments on plutonium are the spins alone, without the orbital moments that spin–orbit coupling brings. The real moments on plutonium, and their order, may be quite different, or they may vanish.", "In its magnetic order, a distortion shifts atoms by up to 0.02 Å, which is averaged out in the structure that is given."]}, "run_times": {"this_property": ["HSE06 single point with band energies, 2 runs (12 atoms, 18 k-points, bands at 9 k-points, spin-polarised): 11 to 14 min each on 16 vCPUs (AMD EPYC).", "PBEsol+U single point, 2 runs (12 atoms, 8 k-points, spin-polarised): 13 to 36 s each on 4 vCPUs (AMD EPYC).", "PBEsol+U search for the lowest filling of the orbitals (12 atoms, 8 k-points, spin-polarised, light settings): 2.1 min on 4 vCPUs (AMD EPYC).", "r²SCAN+rVV10 single point with independent-particle optics, 2 runs (12 atoms, 80 k-points, spin-polarised): 5.4 min (1 k-point for the optics, 55 empty bands) and 38 min (107 empty bands, k·p interpolation between the k-points) on 16 vCPUs (Intel Xeon).", "Together these used 18 vCPU-hours."]}}